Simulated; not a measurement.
{"formula": "Ba11W4O23", "space_group": "P1", "property": "effective masses", "method": {"name": "r²SCAN without spin–orbit coupling or phonons, as the bare bands' conductivity masses, averaged over each edge's carriers at 300 K", "program": "The DFT code and BoltzTraP2 26.3.1"}, "notes": ["A carrier's mass is the harmonic mean over directions.", "The distance to the next band is the least at one k-point, among the states within 0.1 eV of the edge.", "A density-of-states mass gives the effective density of states at 300 K, and can lie under the conductivity mass where a band isn't parabolic.", "Spin–orbit coupling on its heavy atoms can change the masses markedly.", "Coordinates of k are in the reciprocal axes of the conventional cell.", "The remaining notes are on the crystal's structure and ground state.", "In a wide-gap oxide of Ti, V, Nb, Ta, Mo or W, the gap in r²SCAN is typically 0 to 15% below the measured edge of absorption, by our tests."], "caution": "Some of these results are doubtful; see the notes after them.", "structure": {"cell": {"a": 12.037, "b": 12.253, "c": 12.359, "alpha": 60.48, "beta": 60.45, "gamma": 60.98}, "sites": [["Ba", "1a", 0, 0, 0], ["Ba", "1a", 0.0097, 0.9262, 0.5585], ["Ba", "1a", 0.0139, 0.5412, 0.5652], ["Ba", "1a", 0.0753, 0.1545, 0.1951], ["Ba", "1a", 0.0914, 0.5957, 0.1914], ["Ba", "1a", 0.0986, 0.1622, 0.6096], ["Ba", "1a", 0.2273, 0.767, 0.7845], ["Ba", "1a", 0.2274, 0.7868, 0.2522], ["Ba", "1a", 0.222, 0.2249, 0.8208], ["Ba", "1a", 0.3398, 0.1974, 0.2483], ["Ba", "1a", 0.3875, 0.5225, 0.5822], ["Ba", "1a", 0.4942, 0.5147, 1.0007], ["Ba", "1a", 0.4862, 0.9486, 0.56], ["Ba", "1a", 0.4986, 0.9649, 0.0317], ["Ba", "1a", 0.6213, 0.1531, 0.6222], ["Ba", "1a", 0.6511, 0.5637, 0.2038], ["Ba", "1a", 0.7243, 0.2137, 0.2356], ["Ba", "1a", 0.6627, 0.5703, 0.6161], ["Ba", "1a", 0.7144, 0.2157, 0.8433], ["Ba", "1a", 0.7175, 0.7442, 0.8085], ["Ba", "1a", 0.7251, 0.8121, 0.2447], ["Ba", "1a", 1.0028, 0.5286, 0.9675], ["W", "1a", 0.3587, 0.3679, 0.9142], ["W", "1a", 0.3589, 0.8706, 0.9078], ["W", "1a", 0.3692, 0.3677, 0.4036], ["W", "1a", 0.3665, 0.8574, 0.4085], ["W", "1a", 0.8528, 0.8765, 0.4058], ["W", "1a", 0.8627, 0.873, 0.8999], ["W", "1a", 0.8629, 0.3729, 0.9006], ["W", "1a", 0.8802, 0.3684, 0.4011], ["O", "1a", 0.2579, 0.5222, 0.3254], ["O", "1a", 0.2476, -0.0175, 0.019], ["O", "1a", 0.252, 0.5292, 0.8163], ["O", "1a", 0.3311, 0.2119, 0.4754], ["O", "1a", 0.2891, 0.4368, 0.0548], ["O", "1a", 0.2384, -0.0469, 0.5306], ["O", "1a", 0.2367, 0.7673, 1.0141], ["O", "1a", 0.246, 0.7604, 0.4717], ["O", "1a", 0.2512, -0.0133, 0.792], ["O", "1a", 0.2099, 0.3019, -0.0021], ["O", "1a", 0.0061, 0.4474, 0.8113], ["O", "1a", 0.2894, -0.0148, 0.2705], ["O", "1a", 0.5174, 0.3743, 0.407], ["O", "1a", 0.2663, 0.3947, 0.5694], ["O", "1a", 0.4454, 0.7278, 0.5459], ["O", "1a", 0.4646, 0.7543, 0.0252], ["O", "1a", 0.5032, 0.4424, 0.8238], ["O", "1a", 0.4783, -0.023, 0.8019], ["O", "1a", 0.4289, 0.2934, 0.7761], ["O", "1a", 0.467, 0.2064, 0.0071], ["O", "1a", 0.4718, 0.3312, 0.2434], ["O", "1a", 0.469, 0.7585, 0.7989], ["O", "1a", 0.4834, -0.0421, 0.3414], ["O", "1a", 0.4999, 0.7565, 0.2917], ["O", "1a", 0.8314, 0.3139, 0.3157], ["O", "1a", 0.7037, 0.0171, 0.473], ["O", "1a", 0.7292, 0.7828, 0.4745], ["O", "1a", 0.737, 0.3424, 0.5541], ["O", "1a", 0.7449, -0.0191, 0.0098], ["O", "1a", 0.7509, 0.7591, 0.007], ["O", "1a", 0.7551, -0.018, 0.7828], ["O", "1a", 0.7188, 0.3004, 0.9931], ["O", "1a", 0.7648, 0.4861, 1.0091], ["O", "1a", 0.775, 0.5141, 0.7737], ["O", "1a", 0.857, 0.5337, 0.2698], ["O", "1a", 0.8173, 0.9712, 0.2416], ["O", "1a", 0.8933, 0.7836, 0.5676], ["O", "1a", 0.9412, 0.4307, 0.4702], ["O", "1a", 0.9737, 0.7696, 0.0119], ["O", "1a", 0.9718, -0.0103, 0.7909], ["O", "1a", 0.9795, 0.7614, 0.7939], ["O", "1a", 0.9813, 0.9642, 0.3402], ["O", "1a", 0.9966, 0.7407, 0.3335], ["O", "1a", 0.954, 0.2344, 1.0261], ["O", "1a", 1.0413, 0.2308, 0.387], ["O", "1a", 0.9569, 0.26, 0.7953]], "relaxed_in": "r²SCAN", "starting_structure": "a calculated one from the Materials Project"}, "values": {"electron_mass_mₑ": 3.8, "electron_masses_by_direction_mₑ": {"at 5° from a": 2.1, "at 24° from the normal to the ac plane": 5.0, "at 5° from the normal to the ab plane": 8.3}, "electron_density_of_states_mass_mₑ": 3.2, "effective_density_of_conduction_states_at_300_K_per_cm3": 1.4e+20, "conduction_bottom_at": "Γ", "distance_to_the_next_conduction_band_eV": 0.02, "hole_mass_mₑ": 26, "hole_masses_by_direction_mₑ": {"at 16° from the normal to the ab plane": 21, "at 14° from a": 26, "at 26° from the normal to the ac plane": 32}, "hole_density_of_states_mass_mₑ": 13, "effective_density_of_valence_states_at_300_K_per_cm3": 1.2e+21, "valence_top_at": "near k = (−0.25, 0.4, 0.3)", "distance_to_the_next_valence_band_eV": 0.0}, "ground_state": {"method": "r²SCAN", "program": "dft", "energy_above_hull_meV_per_atom": 5, "magnetic_order": "none"}, "notes_on_the_results": {"notes": ["The valence band comes within 0.02 eV of its top at Γ too.", "The remaining notes are on the crystal's structure and ground state.", "The crystal's relaxation moved far from the starting structure."], "on_the_method": {"known_error": "We have no test on bands as narrow as its electrons' and holes', whose masses depend strongly on the functional, and whose real carriers often hop as small polarons."}}, "run_times": {"this_property": ["r²SCAN single point with band energies, 8 runs (76 atoms, 12 k-points): from 36 s (bands at 1 k-point) to 8.0 min (bands at 160 k-points) on 16 vCPUs (AMD EPYC), summing to 40 min.", "BoltzTraP2, band interpolation and Boltzmann transport (76 atoms, 37 bands, 324 irreducible k-points): 6 s on 4 vCPUs (AMD EPYC).", "Together these used 11 vCPU-hours."]}}